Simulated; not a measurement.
{"series": "On fluorinated monoclinic HfO₂(-111), with 18.3 F per nm², MCl₃ hands one Cl to one Hf atom, and leaves with one of the surface's halogen atoms", "what_changes": "the central atom M", "about": "These values are gathered from the members' own records, and the series may have further members that aren't given here. A pair of members is compared in the methods that have both. The methods disagree on it if two put it in opposite orders, each by more than any stated margin, and it's otherwise too close to tell if one is within that margin. Signs are counted likewise. A percentage is null where the mean size is within the margin. Agreement between methods doesn't show that they're right.", "quantities": [{"quantity": "the barrier from the lowest earlier minimum on the surface to the saddle, in eV", "methods_and_checks": ["A model of a step in thermal atomic layer etching. Materials and reagents are varied systematically, so this pair needn't be a known or workable etch. A star marks what is bound to the surface. Each gas is the one written molecule, though some would condense or form dimers, as those of Al and Ga do strongly. Plane-wave PAW DFT on slabs in the DFT code, with no zero-point terms. A learned potential proposed the structures, r²SCAN+rVV10 converged them, and any other method is a single point on those. This sort missed our check against the temperatures at which chlorosilanes begin to exchange Cl for F on fluoride powders, which tests only an order. Over 14 cases, the path's highest point over the free reagent in r²SCAN+rVV10 put 16 of 22 like pairs (73%) in the measured order, where the mark was 75% and chance gives 50%. No other reagent or sort of surface was tested. Si(CH₃)₄, which doesn't react, lay above SiCl₄ on 5 of the 5 fluorides that have both values, where the mark was 5 of 6. No single step's measured barrier was found. RPBE has no dispersion term, so can put a state that dispersion binds, as it does a large adsorbed molecule, far too high. The methods' agreement is therefore also counted without it. A search with twice the effort and another seed led DFT to a highest saddle or a product over 0.1 eV lower in 8 of 28 repeated cases (by up to 1.19 eV), and to another sort of outcome in 3. On bare oxides alone, it found a lower one in 4 of 7. "], "members": [{"member": "Al", "note": "F* + AlCl₃ → Cl* + AlFCl₂. Al goes to a bridging F of the same Hf atom. It's on the prepared surface, which can rebuild to a lower form. The path rises with no saddle."}, {"member": "B", "note": "No reliable value was found."}, {"member": "Ga", "note": "F* + GaCl₃ → Cl* + GaFCl₂. Ga goes to a bridging F that isn't bonded to that Hf atom. The Ga–F bond is already made at the path's start, and its forming may have a barrier. The path starts after a move of one of the surface's F, whose barrier is unknown. In r²SCAN+rVV10 this path's own products lie 1.1 eV above the saddle. It's on the prepared surface, which can rebuild to a lower form. Its own record lists a doubt.", "r²SCAN+rVV10": 0.71, "HSE06-D3(BJ)": 0.7, "rev-vdW-DF2": 0.73, "RPBE": 0.84, "ωB97M-V": 0.73}, {"member": "P", "note": "F* + PCl₃ → Cl* + PFCl₂. P goes to a terminal F of the same Hf atom. It's on the prepared surface, which can rebuild to a lower form. Its own record lists a doubt.", "r²SCAN+rVV10": 1.51, "HSE06-D3(BJ)": 1.68, "rev-vdW-DF2": 1.33, "RPBE": 1.4, "ωB97M-V": 1.56}], "agreement": {"margin": 0.03, "all methods but RPBE": {"on_each_member's_sign": {"agree": 2, "disagree": 0}, "on_each_pair's_order": {"agree": 1, "disagree": 0}}, "all methods": {"on_each_member's_sign": {"agree": 2, "disagree": 0}, "on_each_pair's_order": {"agree": 1, "disagree": 0}}, "HSE06-D3(BJ) against r²SCAN+rVV10": {"on_each_member's_sign": {"agree": 2, "disagree": 0}, "on_each_pair's_order": {"agree": 1, "disagree": 0}, "mean_difference": 0.08, "mean_absolute_difference_as_percent_of_the_mean_size": 8.1, "mean_absolute_difference_in_changes_between_members_as_percent_of_their_mean_size": 22.5}, "rev-vdW-DF2 against r²SCAN+rVV10": {"on_each_member's_sign": {"agree": 2, "disagree": 0}, "on_each_pair's_order": {"agree": 1, "disagree": 0}, "mean_difference": -0.08, "mean_absolute_difference_as_percent_of_the_mean_size": 9.0, "mean_absolute_difference_in_changes_between_members_as_percent_of_their_mean_size": 25.0}, "ωB97M-V against r²SCAN+rVV10": {"on_each_member's_sign": {"agree": 2, "disagree": 0}, "on_each_pair's_order": {"agree": 1, "disagree": 0}, "mean_difference": 0.035, "mean_absolute_difference_as_percent_of_the_mean_size": 3.2, "mean_absolute_difference_in_changes_between_members_as_percent_of_their_mean_size": 3.8}, "RPBE against r²SCAN+rVV10": {"on_each_member's_sign": {"agree": 2, "disagree": 0}, "on_each_pair's_order": {"agree": 1, "disagree": 0}, "mean_difference": 0.01, "mean_absolute_difference_as_percent_of_the_mean_size": 10.8, "mean_absolute_difference_in_changes_between_members_as_percent_of_their_mean_size": 30.0}}}, {"quantity": "the largest rise on the whole way from the reactants to the products, any desorption included, in eV", "methods_and_checks": ["A model of a step in thermal atomic layer etching. Materials and reagents are varied systematically, so this pair needn't be a known or workable etch. A star marks what is bound to the surface. Each gas is the one written molecule, though some would condense or form dimers, as those of Al and Ga do strongly. Plane-wave PAW DFT on slabs in the DFT code, with no zero-point terms. A learned potential proposed the structures, r²SCAN+rVV10 converged them, and any other method is a single point on those. This sort missed our check against the temperatures at which chlorosilanes begin to exchange Cl for F on fluoride powders, which tests only an order. Over 14 cases, the path's highest point over the free reagent in r²SCAN+rVV10 put 16 of 22 like pairs (73%) in the measured order, where the mark was 75% and chance gives 50%. No other reagent or sort of surface was tested. Si(CH₃)₄, which doesn't react, lay above SiCl₄ on 5 of the 5 fluorides that have both values, where the mark was 5 of 6. No single step's measured barrier was found. RPBE has no dispersion term, so can put a state that dispersion binds, as it does a large adsorbed molecule, far too high. The methods' agreement is therefore also counted without it. A search with twice the effort and another seed led DFT to a highest saddle or a product over 0.1 eV lower in 8 of 28 repeated cases (by up to 1.19 eV), and to another sort of outcome in 3. On bare oxides alone, it found a lower one in 4 of 7. "], "members": [{"member": "Al", "note": "F* + AlCl₃ → Cl* + AlFCl₂. Al goes to a bridging F of the same Hf atom. The path was followed only to where the leaving halogen is still bonded to the surface, so a saddle may follow, and the rise may be larger. It's on the prepared surface, which can rebuild to a lower form. In r²SCAN+rVV10 it is the leaving molecule's desorption (with any later settling of the surface), after the exchange, from the most strongly bound state that a separate search found, into which no path was calculated. Along the path alone it's 1.64 eV. No saddle was found on its path. Its own record lists a doubt.", "r²SCAN+rVV10": 2.0, "HSE06-D3(BJ)": 2.01, "rev-vdW-DF2": 1.59, "RPBE": 0.47, "ωB97M-V": 2.01}, {"member": "B", "note": "F* + BCl₃ → Cl* + BFCl₂. B goes to a terminal F of the same Hf atom. In r²SCAN+rVV10 this path's own products lie 0.6 eV above the saddle. It's on the prepared surface, which can rebuild to a lower form. Its path ends far above the lowest product."}, {"member": "Ga", "note": "F* + GaCl₃ → Cl* + GaFCl₂. Ga goes to a bridging F that isn't bonded to that Hf atom. The Ga–F bond is already made at the path's start, and its forming may have a barrier. The path starts after a move of one of the surface's F, whose barrier is unknown. In r²SCAN+rVV10 this path's own products lie 1.1 eV above the saddle. It's on the prepared surface, which can rebuild to a lower form. Its own record lists a doubt.", "r²SCAN+rVV10": 1.77, "HSE06-D3(BJ)": 1.75, "rev-vdW-DF2": 1.4, "RPBE": 1.24, "ωB97M-V": 1.78}, {"member": "P", "note": "F* + PCl₃ → Cl* + PFCl₂. P goes to a terminal F of the same Hf atom. It's on the prepared surface, which can rebuild to a lower form. Its path ends far above the lowest product."}], "agreement": {"margin": 0.03, "all methods but RPBE": {"on_each_member's_sign": {"agree": 2, "disagree": 0}, "on_each_pair's_order": {"agree": 1, "disagree": 0}}, "all methods": {"on_each_member's_sign": {"agree": 2, "disagree": 0}, "on_each_pair's_order": {"agree": 0, "disagree": 1}}, "HSE06-D3(BJ) against r²SCAN+rVV10": {"on_each_member's_sign": {"agree": 2, "disagree": 0}, "on_each_pair's_order": {"agree": 1, "disagree": 0}, "mean_difference": -0.005, "mean_absolute_difference_as_percent_of_the_mean_size": 0.8, "mean_absolute_difference_in_changes_between_members_as_percent_of_their_mean_size": 13.0}, "rev-vdW-DF2 against r²SCAN+rVV10": {"on_each_member's_sign": {"agree": 2, "disagree": 0}, "on_each_pair's_order": {"agree": 1, "disagree": 0}, "mean_difference": -0.39, "mean_absolute_difference_as_percent_of_the_mean_size": 20.7, "mean_absolute_difference_in_changes_between_members_as_percent_of_their_mean_size": 17.4}, "ωB97M-V against r²SCAN+rVV10": {"on_each_member's_sign": {"agree": 2, "disagree": 0}, "on_each_pair's_order": {"agree": 1, "disagree": 0}, "mean_difference": 0.01, "mean_absolute_difference_as_percent_of_the_mean_size": 0.5, "mean_absolute_difference_in_changes_between_members_as_percent_of_their_mean_size": 0.0}, "RPBE against r²SCAN+rVV10": {"on_each_member's_sign": {"agree": 2, "disagree": 0}, "on_each_pair's_order": {"agree": 0, "disagree": 1}, "mean_difference": -1.03, "mean_absolute_difference_as_percent_of_the_mean_size": 54.6, "mean_absolute_difference_in_changes_between_members_as_percent_of_their_mean_size": 434.8}}}, {"quantity": "the saddle's energy from the gas, in eV", "methods_and_checks": ["A model of a step in thermal atomic layer etching. Materials and reagents are varied systematically, so this pair needn't be a known or workable etch. A star marks what is bound to the surface. Each gas is the one written molecule, though some would condense or form dimers, as those of Al and Ga do strongly. Plane-wave PAW DFT on slabs in the DFT code, with no zero-point terms. A learned potential proposed the structures, r²SCAN+rVV10 converged them, and any other method is a single point on those. This sort missed our check against the temperatures at which chlorosilanes begin to exchange Cl for F on fluoride powders, which tests only an order. Over 14 cases, the path's highest point over the free reagent in r²SCAN+rVV10 put 16 of 22 like pairs (73%) in the measured order, where the mark was 75% and chance gives 50%. No other reagent or sort of surface was tested. Si(CH₃)₄, which doesn't react, lay above SiCl₄ on 5 of the 5 fluorides that have both values, where the mark was 5 of 6. No single step's measured barrier was found. RPBE has no dispersion term, so can put a state that dispersion binds, as it does a large adsorbed molecule, far too high. The methods' agreement is therefore also counted without it. A search with twice the effort and another seed led DFT to a highest saddle or a product over 0.1 eV lower in 8 of 28 repeated cases (by up to 1.19 eV), and to another sort of outcome in 3. On bare oxides alone, it found a lower one in 4 of 7. "], "members": [{"member": "Al", "note": "F* + AlCl₃ → Cl* + AlFCl₂. Al goes to a bridging F of the same Hf atom. It's on the prepared surface, which can rebuild to a lower form. The path rises with no saddle."}, {"member": "B", "note": "No reliable value was found."}, {"member": "Ga", "note": "F* + GaCl₃ → Cl* + GaFCl₂. Ga goes to a bridging F that isn't bonded to that Hf atom. The Ga–F bond is already made at the path's start, and its forming may have a barrier. The path starts after a move of one of the surface's F, whose barrier is unknown. In r²SCAN+rVV10 this path's own products lie 1.1 eV above the saddle. It's on the prepared surface, which can rebuild to a lower form. Its own record lists a doubt.", "r²SCAN+rVV10": -0.29, "HSE06-D3(BJ)": -0.34, "rev-vdW-DF2": 0.08, "RPBE": 1.24, "ωB97M-V": -0.3}, {"member": "P", "note": "F* + PCl₃ → Cl* + PFCl₂. P goes to a terminal F of the same Hf atom. It's on the prepared surface, which can rebuild to a lower form. Its own record lists a doubt.", "r²SCAN+rVV10": 0.96, "HSE06-D3(BJ)": 1.02, "rev-vdW-DF2": 0.99, "RPBE": 2.01, "ωB97M-V": 0.98}], "agreement": {"margin": 0.03, "all methods but RPBE": {"on_each_member's_sign": {"agree": 1, "disagree": 1}, "on_each_pair's_order": {"agree": 1, "disagree": 0}}, "all methods": {"on_each_member's_sign": {"agree": 1, "disagree": 1}, "on_each_pair's_order": {"agree": 1, "disagree": 0}}, "HSE06-D3(BJ) against r²SCAN+rVV10": {"on_each_member's_sign": {"agree": 2, "disagree": 0}, "on_each_pair's_order": {"agree": 1, "disagree": 0}, "mean_difference": 0.005, "mean_absolute_difference_as_percent_of_the_mean_size": 8.8, "mean_absolute_difference_in_changes_between_members_as_percent_of_their_mean_size": 8.8}, "rev-vdW-DF2 against r²SCAN+rVV10": {"on_each_member's_sign": {"agree": 1, "disagree": 1}, "on_each_pair's_order": {"agree": 1, "disagree": 0}, "mean_difference": 0.2, "mean_absolute_difference_as_percent_of_the_mean_size": 32.0, "mean_absolute_difference_in_changes_between_members_as_percent_of_their_mean_size": 27.2}, "ωB97M-V against r²SCAN+rVV10": {"on_each_member's_sign": {"agree": 2, "disagree": 0}, "on_each_pair's_order": {"agree": 1, "disagree": 0}, "mean_difference": 0.005, "mean_absolute_difference_as_percent_of_the_mean_size": 2.4, "mean_absolute_difference_in_changes_between_members_as_percent_of_their_mean_size": 2.4}, "RPBE against r²SCAN+rVV10": {"on_each_member's_sign": {"agree": 1, "disagree": 1}, "on_each_pair's_order": {"agree": 1, "disagree": 0}, "mean_difference": 1.29, "mean_absolute_difference_as_percent_of_the_mean_size": 206.4, "mean_absolute_difference_in_changes_between_members_as_percent_of_their_mean_size": 38.4}}}, {"quantity": "the adsorption energy, in eV", "methods_and_checks": ["A model of a step in thermal atomic layer etching. Materials and reagents are varied systematically, so this pair needn't be a known or workable etch. A star marks what is bound to the surface. Each gas is the one written molecule, though some would condense or form dimers, as those of Al and Ga do strongly. Plane-wave PAW DFT on slabs in the DFT code, with no zero-point terms. A learned potential proposed the structures, r²SCAN+rVV10 converged them, and any other method is a single point on those. This sort missed our check against the temperatures at which chlorosilanes begin to exchange Cl for F on fluoride powders, which tests only an order. Over 14 cases, the path's highest point over the free reagent in r²SCAN+rVV10 put 16 of 22 like pairs (73%) in the measured order, where the mark was 75% and chance gives 50%. No other reagent or sort of surface was tested. Si(CH₃)₄, which doesn't react, lay above SiCl₄ on 5 of the 5 fluorides that have both values, where the mark was 5 of 6. No single step's measured barrier was found. RPBE has no dispersion term, so can put a state that dispersion binds, as it does a large adsorbed molecule, far too high. The methods' agreement is therefore also counted without it. A search with twice the effort and another seed led DFT to a highest saddle or a product over 0.1 eV lower in 8 of 28 repeated cases (by up to 1.19 eV), and to another sort of outcome in 3. On bare oxides alone, it found a lower one in 4 of 7. "], "members": [{"member": "Al", "note": "F* + AlCl₃ → Cl* + AlFCl₂. The gas is bound as an adduct, by its Al to the surface's F. It's on the prepared surface, which can rebuild to a lower form. Its own record lists a doubt.", "r²SCAN+rVV10": -1.42, "HSE06-D3(BJ)": -1.51, "rev-vdW-DF2": -1.09, "RPBE": -0.03, "ωB97M-V": -1.46}, {"member": "B", "note": "F* + BCl₃ → Cl* + BFCl₂. It's on the prepared surface, which can rebuild to a lower form. Its own record lists a doubt.", "r²SCAN+rVV10": -0.44, "HSE06-D3(BJ)": -0.51, "rev-vdW-DF2": -0.33, "RPBE": 0.33, "ωB97M-V": -0.48}, {"member": "Ga", "note": "F* + GaCl₃ → Cl* + GaFCl₂. The gas is bound as an adduct, by its Ga to the surface's F. It's on the prepared surface, which can rebuild to a lower form. Its own record lists a doubt.", "r²SCAN+rVV10": -1.0, "HSE06-D3(BJ)": -1.04, "rev-vdW-DF2": -0.65, "RPBE": 0.41, "ωB97M-V": -1.04}, {"member": "P", "note": "F* + PCl₃ → Cl* + PFCl₂. It's on the prepared surface, which can rebuild to a lower form. Its own record lists a doubt.", "r²SCAN+rVV10": -0.56, "HSE06-D3(BJ)": -0.67, "rev-vdW-DF2": -0.34, "RPBE": 0.61, "ωB97M-V": -0.58}], "agreement": {"margin": 0.03, "all methods but RPBE": {"on_each_member's_sign": {"agree": 4, "disagree": 0}, "on_each_pair's_order": {"agree": 5, "disagree": 0, "too_close_to_tell": 1}}, "all methods": {"on_each_member's_sign": {"agree": 0, "disagree": 3, "too_close_to_tell": 1}, "on_each_pair's_order": {"agree": 4, "disagree": 2}}, "HSE06-D3(BJ) against r²SCAN+rVV10": {"on_each_member's_sign": {"agree": 4, "disagree": 0}, "on_each_pair's_order": {"agree": 6, "disagree": 0}, "mean_difference": -0.0775, "mean_absolute_difference_as_percent_of_the_mean_size": 9.1, "mean_absolute_difference_in_changes_between_members_as_percent_of_their_mean_size": 6.8}, "rev-vdW-DF2 against r²SCAN+rVV10": {"on_each_member's_sign": {"agree": 4, "disagree": 0}, "on_each_pair's_order": {"agree": 5, "disagree": 0, "too_close_to_tell": 1}, "mean_difference": 0.252, "mean_absolute_difference_as_percent_of_the_mean_size": 29.5, "mean_absolute_difference_in_changes_between_members_as_percent_of_their_mean_size": 24.6}, "ωB97M-V against r²SCAN+rVV10": {"on_each_member's_sign": {"agree": 4, "disagree": 0}, "on_each_pair's_order": {"agree": 6, "disagree": 0}, "mean_difference": -0.035, "mean_absolute_difference_as_percent_of_the_mean_size": 4.1, "mean_absolute_difference_in_changes_between_members_as_percent_of_their_mean_size": 1.8}, "RPBE against r²SCAN+rVV10": {"on_each_member's_sign": {"agree": 0, "disagree": 3, "too_close_to_tell": 1}, "on_each_pair's_order": {"agree": 4, "disagree": 2}, "mean_difference": 1.19, "mean_absolute_difference_as_percent_of_the_mean_size": 138.6, "mean_absolute_difference_in_changes_between_members_as_percent_of_their_mean_size": 63.3}}}, {"quantity": "the reaction energy, in eV", "methods_and_checks": ["A model of a step in thermal atomic layer etching. Materials and reagents are varied systematically, so this pair needn't be a known or workable etch. A star marks what is bound to the surface. Each gas is the one written molecule, though some would condense or form dimers, as those of Al and Ga do strongly. Plane-wave PAW DFT on slabs in the DFT code, with no zero-point terms. A learned potential proposed the structures, r²SCAN+rVV10 converged them, and any other method is a single point on those. This sort missed our check against the temperatures at which chlorosilanes begin to exchange Cl for F on fluoride powders, which tests only an order. Over 14 cases, the path's highest point over the free reagent in r²SCAN+rVV10 put 16 of 22 like pairs (73%) in the measured order, where the mark was 75% and chance gives 50%. No other reagent or sort of surface was tested. Si(CH₃)₄, which doesn't react, lay above SiCl₄ on 5 of the 5 fluorides that have both values, where the mark was 5 of 6. No single step's measured barrier was found. RPBE has no dispersion term, so can put a state that dispersion binds, as it does a large adsorbed molecule, far too high. The methods' agreement is therefore also counted without it. A search with twice the effort and another seed led DFT to a highest saddle or a product over 0.1 eV lower in 8 of 28 repeated cases (by up to 1.19 eV), and to another sort of outcome in 3. On bare oxides alone, it found a lower one in 4 of 7. "], "members": [{"member": "Al", "note": "F* + AlCl₃ → Cl* + AlFCl₂. It's on the prepared surface, which can rebuild to a lower form. Its own record lists a doubt. ", "r²SCAN+rVV10": 0.22, "HSE06-D3(BJ)": 0.12, "rev-vdW-DF2": 0.18, "RPBE": 0.31, "ωB97M-V": 0.2}, {"member": "B", "note": "F* + BCl₃ → Cl* + BFCl₂. It's on the prepared surface, which can rebuild to a lower form. The surface after is in the lowest form that was found with the ligand on that atom, and not the path's own. Its own record lists a doubt.", "r²SCAN+rVV10": -0.18, "rev-vdW-DF2": -0.14, "RPBE": 0.02, "HSE06-D3(BJ)": -0.26, "ωB97M-V": -0.23}, {"member": "Ga", "note": "F* + GaCl₃ → Cl* + GaFCl₂. It's on the prepared surface, which can rebuild to a lower form. Its own record lists a doubt.", "r²SCAN+rVV10": 0.78, "HSE06-D3(BJ)": 0.71, "rev-vdW-DF2": 0.75, "RPBE": 0.89, "ωB97M-V": 0.75}, {"member": "P", "note": "F* + PCl₃ → Cl* + PFCl₂. It's on the prepared surface, which can rebuild to a lower form. The surface after is in the lowest form that was found with the ligand on that atom, and not the path's own. Its own record lists a doubt.", "r²SCAN+rVV10": 0.12, "rev-vdW-DF2": 0.17, "RPBE": 0.33, "HSE06-D3(BJ)": 0.05, "ωB97M-V": 0.03}], "agreement": {"margin": 0.03, "all methods but RPBE": {"on_each_member's_sign": {"agree": 3, "disagree": 0, "too_close_to_tell": 1}, "on_each_pair's_order": {"agree": 5, "disagree": 0, "too_close_to_tell": 1}}, "all methods": {"on_each_member's_sign": {"agree": 2, "disagree": 0, "too_close_to_tell": 2}, "on_each_pair's_order": {"agree": 5, "disagree": 0, "too_close_to_tell": 1}}, "HSE06-D3(BJ) against r²SCAN+rVV10": {"on_each_member's_sign": {"agree": 4, "disagree": 0}, "on_each_pair's_order": {"agree": 6, "disagree": 0}, "mean_difference": -0.08, "mean_absolute_difference_as_percent_of_the_mean_size": 24.6, "mean_absolute_difference_in_changes_between_members_as_percent_of_their_mean_size": 3.4}, "rev-vdW-DF2 against r²SCAN+rVV10": {"on_each_member's_sign": {"agree": 4, "disagree": 0}, "on_each_pair's_order": {"agree": 5, "disagree": 0, "too_close_to_tell": 1}, "mean_difference": 0.005, "mean_absolute_difference_as_percent_of_the_mean_size": 12.3, "mean_absolute_difference_in_changes_between_members_as_percent_of_their_mean_size": 11.4}, "ωB97M-V against r²SCAN+rVV10": {"on_each_member's_sign": {"agree": 3, "disagree": 0, "too_close_to_tell": 1}, "on_each_pair's_order": {"agree": 6, "disagree": 0}, "mean_difference": -0.0475, "mean_absolute_difference_as_percent_of_the_mean_size": 14.6, "mean_absolute_difference_in_changes_between_members_as_percent_of_their_mean_size": 7.7}, "RPBE against r²SCAN+rVV10": {"on_each_member's_sign": {"agree": 3, "disagree": 0, "too_close_to_tell": 1}, "on_each_pair's_order": {"agree": 5, "disagree": 0, "too_close_to_tell": 1}, "mean_difference": 0.152, "mean_absolute_difference_as_percent_of_the_mean_size": 46.9, "mean_absolute_difference_in_changes_between_members_as_percent_of_their_mean_size": 15.1}}}]}